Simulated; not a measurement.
{"formula": "Y3ScIn2", "space_group": "Cmmm", "property": "orbital make-up of the electronic states", "method": {"name": "r²SCAN, with Löwdin's projections of the states", "program": "our DFT code", "known_error": "In our tests on 61 crystals, our DFT code and VASP agreed within 0.05 eV on a centre and 1 point on a share nine times in ten, but another choice of orbitals often changes a share by 10 to 60% of itself, and typically moves a centre by 0.1 eV, or by 0.3 for an early metal's d and 0.7 for a metal's p."}, "notes": ["Our DFT code projects the states on free atoms' orbitals, made orthogonal by Löwdin's method, and our own script averages over energy, so counts and shares are approximate.", "A shell's centre is the mean energy of the middle 80% of its filled states, over all its element's atoms, and its marks are the means around their 10% and 90% points. Its count includes its share of the bonds, so a formally empty shell has one too.", "Energies are from the Fermi level, and states are counted down to −17 eV. A shell may have gaps between its marks, so its centre is a mean and needn't be a level. Weight in a distant band can pull a mark far out, and the centre too.", "Densities of states are of both spins, and are converged to about 5%, except beside narrow peaks and in dips. Those at the Fermi level are averaged over about 0.1 eV, so beside a steep edge they take in its tail.", "The rest of the states lies in shells that aren't named, such as most elements' outer s, or in no orbital, as between the atoms. Most metals' empty p shells aren't projected on, so their neighbours' counts and shares take in part of that weight.", "The d shells of Y and Sc are wide enough to take in part of the neighbours' states, so their weight in the filled states and at the Fermi level can be too high.", "These states are calculated without spin–orbit coupling, which would split In 5p."], "caution": "The crystal's structure or ground state is in some doubt; see the notes after the results.", "values": {"filled_shells": {"Y 4d": {"electrons_per_atom": 2.1, "centre_eV": -1.38, "lower_mark_eV": -4.4, "upper_mark_eV": -0.3}, "Sc 3d": {"electrons_per_atom": 1.6, "centre_eV": -0.9, "lower_mark_eV": -2.9, "upper_mark_eV": -0.1}, "In 5s": {"electrons_per_atom": 1.2, "centre_eV": -5.6, "lower_mark_eV": -6.6, "upper_mark_eV": -3.7}, "In 5p": {"electrons_per_atom": 2.5, "centre_eV": -1.63, "lower_mark_eV": -3.6, "upper_mark_eV": -0.4}}, "states_at_the_fermi_level_per_eV_per_atom": 0.74, "mean_states_per_eV_per_atom_in_ranges_from_the_fermi_level": {"−1.5 to 0 eV": 0.93, "−0.3 to 0 eV": 0.86, "0 to 0.3 eV": 0.82, "0 to 1.5 eV": 0.98}, "shares_at_the_fermi_level_percent": {"Y 4d": 45, "Sc 3d": 32, "In 5p": 16, "In 5s": 1, "the rest": 7}, "states_at_the_fermi_level_per_eV_per_atom_of_its_element": {"Y 4d": 0.66, "Sc 3d": 1.41, "In 5s": 0.017, "In 5p": 0.35}}, "structure": {"cell": {"a": 4.893, "b": 15.467, "c": 4.321}, "sites": [["Y", "2a", 0, 0, 0], ["Y", "4i", 0, 0.3269, 0], ["Sc", "2c", 0.5, 0, 0.5], ["In", "4j", 0, 0.1496, 0.5]], "relaxed_in": "r²SCAN", "starting_structure": "a calculated one from the Alexandria database"}, "ground_state": {"method": "r²SCAN", "program": "our DFT code", "energy_above_hull_meV_per_atom": 72, "magnetic_order": "antiferromagnetic"}, "notes_on_the_results": {"notes": ["Within 1.5 eV of the Fermi level the density of states, per eV and atom and averaged over about 0.1 eV, is highest (1.57) at +0.65 eV. It stays above half of that from +0.18 to +0.83 eV. Within 1.5 eV of the Fermi level it is lowest (0.55) at +0.95 eV.", "The remaining notes are on the crystal's structure and ground state.", "DFT often gives a metal weak moments that the real one lacks, so this one's may not be real."]}, "run_times": {"this_property": ["Our DFT code, r²SCAN single point with density of states (12 atoms, 8×8×8 k-mesh, 14×14×14 k-mesh for the density of states, spin-polarised): 2.1 min on 16 vCPUs (AMD EPYC)."]}}